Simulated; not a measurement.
{"formula": "CaIrF6", "space_group": "C2/m", "property": "Mössbauer parameters", "of": {"nucleus": "193Ir"}, "method": {"name": "r²SCAN", "program": "dft", "known_error": "These runs use the DFT code's usual PAW data, as the ground state did."}, "notes": ["The hyperfine field rests on the calculated magnetic order, leaves out its orbital and dipolar parts, which can be as large, and isn't given as a value. It has hardly been tested at this nucleus, and may be several times off.", "Spin–orbit coupling is left out, which can move the gradients at and beside Ir. In our tests it moved some heavy elements' by next to nothing, and Bi's in Bi₂Se₃ by over half.", "The gradients are those of the magnetic state, whose order, uneven filling of the orbitals or slight distortion can give a site a gradient or an asymmetry that the structure's symmetry forbids.", "The gradient at Ir depends on how its open d shell is filled, which spin–orbit coupling, left out here, can change. In our tests on four salts of Fe with nearly degenerate d orbitals, the splittings were mostly 1.6 to 3 times too large.", "The remaining notes are on the crystal's structure and ground state.", "The magnetic orders were compared without spin–orbit coupling, which is strong on Ir, and can change which is lowest.", "r²SCAN can choose the wrong magnetic order, or give one to a crystal that really has none."], "caution": "The crystal's structure or ground state is in some doubt; see the notes after the results.", "structure": {"cell": {"a": 9.845, "b": 5.891, "c": 5.648, "beta": 125.88}, "sites": [["Ca", "2a", 0, 0, 0], ["Ir", "2d", 0, 0.5, 0.5], ["F", "4i", 0.2676, 0, 0.384], ["F", "8j", 0.0586, 0.2692, 0.7855]], "relaxed_in": "r²SCAN", "starting_structure": "a calculated one from the Alexandria database"}, "values": {"sites": {"Ir": {"isomer_shift_mm_per_s": -1.77, "quadrupole_splitting_mm_per_s": -7.18, "Vzz_1e21_V_per_m2": -46.6, "asymmetry": 0.01, "Vzz_axis": "towards a neighbouring F", "contact_hyperfine_field_T": null}}}, "ground_state": {"method": "r²SCAN", "program": "dft", "energy_above_hull_meV_per_atom": 6, "magnetic_order": "antiferromagnetic"}, "notes_on_the_results": {"notes": ["The parameters are for atoms at rest. Velocities are for the γ ray of 73 keV. The splitting has the sign of eQVzz, for the ground level's tabulated quadrupole moment Q of +751 mb (Stone, IAEA, INDC(NDS)-0833, 2021).", "At Ir the calculation gives a contact hyperfine field of size 49.4 T.", "By Löwdin's projections in the DFT code, Ir's d orbitals hold 6.67 electrons, and dxy + dx²−y² − (dxz + dyz)/2 − dz² is −0.69, with z along the axis of Vzz. These counts move charge from anions to cations, so they compare only between sites with like neighbours, and to about 0.03 electron. A positive imbalance makes Vzz more positive, but uneven p orbitals, which aren't counted, often outweigh it.", "The isomer shift is against Ir metal, from the density at the nucleus by a straight line that is fitted to the measured shifts of 7 sites. So few sites make the known error itself unsure, and five of them are complex ions, which we calculated in salts of our own choice.", "The remaining notes are on the crystal's structure and ground state.", "The crystal's relaxation moved far from the starting structure.", "The crystal lies 6 meV per atom above another structure of this formula, one built by analogy with a form of CaRhF₆, in space group R-3.", "Without a U, the gap in r²SCAN of a compound with moments on an open d shell can be several times too narrow.", "We don't give the band gap with spin–orbit coupling, which is in doubt."]}, "run_times": {"this_property": ["r²SCAN single point with electric field gradients (16 atoms, 192 k-points, spin-polarised): 40 s on 16 vCPUs (Intel Xeon).", "r²SCAN single point (16 atoms, 192 k-points, spin-polarised): 83 s on 16 vCPUs (AMD EPYC).", "Together these used 33 vCPU-minutes."]}}